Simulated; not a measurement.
{"formula": "AgCrF5", "space_group": "C2/m", "property": "band gap and magnetic moments under pressure", "method": {"name": "r²SCAN+U (U = 1 eV on Cr), from cells of slightly less and more volume with the shape and atoms relaxed, at 0 K", "program": "dft", "known_error": "In our tests of r²SCAN on nine mostly stiff crystals without moments, the gap's dE/d ln V was on average 1.0 eV from the measured one and its dE/dP 7 meV per GPa, though a soft crystal's error per GPa can be many times that, and those tests say nothing of a magnet's slopes."}, "notes": ["The remaining notes are on the crystal's structure and ground state.", "r²SCAN+U can choose the wrong magnetic order, or give one to a crystal that really has none."], "caution": "Some of these results are doubtful; see the notes after them.", "structure": {"cell": {"a": 7.259, "b": 7.937, "c": 3.828, "beta": 116.25}, "sites": [["Ag", "2a", 0, 0, 0], ["Cr", "2b", 0, 0.5, 0], ["F", "2d", 0, 0.5, 0.5], ["F", "4g", 0, 0.2621, 0], ["F", "4i", 0.2088, 0, 0.7475]], "relaxed_in": "r²SCAN+U (U = 1 eV on Cr)", "starting_structure": "a calculated one from the Alexandria database"}, "values": {"gap_slope_with_pressure_meV_per_GPa": 3.4, "gap_slope_with_log_volume_eV": -0.24, "least_direct_gap_slope_with_log_volume_eV": -0.29, "log_moment_slope_with_log_volume": 0.08, "hydrostatic_bulk_modulus_GPa": 71.1}, "ground_state": {"method": "r²SCAN+U", "program": "dft", "energy_above_hull_meV_per_atom": 33, "band_gap_eV": 0.49, "magnetic_order": "antiferromagnetic"}, "notes_on_the_results": {"notes": ["With 2% less and more volume (steps of 0.02 in ln V), and the shape and atoms relaxed, in the same magnetic order, the pressure changes by +1.54 and −1.31 GPa, which is a bulk modulus of 71.1 GPa. Each 1% of volume changes a by 0.34%, b by 0.19% and c by 0.18%, and the angles too.", "The r²SCAN+U gap changes by +3 meV when squeezed and by −7 meV when stretched, so dE/d ln V is −0.24 eV and dE/dP is 3.4 meV per GPa. The two sides differ, so that slope is rough.", "The least direct gap changes by +4 meV when squeezed and by −8 meV when stretched, so its dE/d ln V is −0.29 eV and its dE/dP is 4.1 meV per GPa. The two sides differ, so that slope is rough.", "The integral of the spin density's size, which is 0.56 μB per atom, changes by −0.20% when squeezed and by +0.13% when stretched, so d ln m/d ln V is 0.08.", "Its elastic constants didn't settle whether the structure is mechanically stable, and these results are for it with its symmetry kept.", "A slope of under 1 eV in the volume is within the method's error, so even its sign is unsure.", "The remaining notes are on the crystal's structure and ground state.", "The crystal's relaxation began in space group Immm with 7 atoms in the primitive cell, and didn't keep that symmetry.", "The crystal has moments on Ag, which has no U, and in our tests on such compounds the gap in r²SCAN+U was typically a third of HSE06's."]}, "run_times": {"this_property": ["r²SCAN+U relaxation in a fixed cell, 7 runs (14 atoms, 200 k-points, spin-polarised): from 14 s (1 step) to 31 s (3 steps) on 16 vCPUs (AMD EPYC), summing to 2.9 min.", "r²SCAN+U single point with band energies, 3 runs (14 atoms, 200 k-points, spin-polarised): from 17 s (bands at 62 k-points) to 19 s (bands at 60 k-points) on 16 vCPUs (AMD EPYC), summing to 54 s.", "Together these used 61 vCPU-minutes."]}}